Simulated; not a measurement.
{"formula": "Gd3CI3", "space_group": "P2_1/m", "property": "band gap", "method": {"name": "HSE06, without phonons or spin–orbit coupling, but for the values that name the coupling", "program": "dft", "known_error": "In our tests on 27 semiconductors to which it gave under 1 eV, HSE06 missed the measured gap by 0.2 eV on average."}, "notes": ["HSE06's band edges were sought on its k-mesh, at points where the ground state's bands lie at or near their edges, and where its own levels pointed to a narrower gap. So a place that symmetry doesn't fix is usually taken from those bands, and is only rough.", "That is with the moments along c, and is only an estimate, since a magnet's band edges may be other states in the two methods.", "Coordinates of k are in the reciprocal axes of the conventional cell.", "The remaining notes are on the crystal's structure and ground state.", "r²SCAN+rVV10 can choose the wrong magnetic order, or give one to a crystal that really has none."], "caution": "The crystal's structure or ground state is in some doubt; see the notes after the results.", "values": {"band_gap_eV": 0.24, "gap_type": "indirect, but nearly direct", "valence_top_at": "near k = (0.5, 0.26, −0.5)", "conduction_bottom_at": "near k = (0.05, 0.24, 0.02)", "least_direct_gap_eV": 0.26, "least_direct_gap_at": "near k = (0, 0.24, 0)", "band_gap_with_spin_orbit_eV": 0.23}, "structure": {"cell": {"a": 8.653, "b": 3.926, "c": 11.819, "beta": 92.12}, "sites": [["Gd", "2e", 0.0837, 0.25, 0.4009], ["Gd", "2e", 0.1138, 0.25, 0.8206], ["Gd", "2e", 0.7034, 0.25, 0.3826], ["C", "2e", 0.1173, 0.25, 0.6173], ["I", "2e", 0.1481, 0.25, 0.1225], ["I", "2e", 0.6157, 0.25, 0.6345], ["I", "2e", 0.6173, 0.25, 0.1238]], "relaxed_in": "r²SCAN+rVV10", "starting_structure": "a calculated one from the Materials Project"}, "ground_state": {"method": "r²SCAN+rVV10", "program": "dft", "energy_above_hull_meV_per_atom": 0, "band_gap_eV": 0.2, "band_gap_with_spin_orbit_eV": 0.18, "magnetic_order": "antiferromagnetic"}, "notes_on_the_results": {"notes": ["The gap with spin–orbit coupling is HSE06's, less the 0.01 eV that the coupling takes from the gap in r²SCAN+rVV10 on this structure.", "The coupling changes the ground state's gap by at most a third, and on average narrows its direct gaps by under a third of the least one, so the bands are taken not to be inverted by it.", "The remaining notes are on the crystal's structure and ground state.", "Learned potentials relaxed some other structures of this formula and put them higher, and DFT didn't calculate them, so one may still be lower."]}, "run_times": {"this_property": ["HSE06 single point with band energies, 7 runs (14 atoms, 24 k-points, spin-polarised): from 3.2 min (bands at 11 k-points) to 4.6 min (bands at 21 k-points) on 16 vCPUs (AMD EPYC), summing to 28 min.", "PBEsol+U single point, 2 runs (14 atoms, 6 k-points, spin-polarised): 15 to 16 s each on 4 vCPUs (AMD EPYC).", "PBEsol+U search for the lowest filling of the orbitals (14 atoms, 6 k-points, spin-polarised, light settings): 75 s on 4 vCPUs (AMD EPYC).", "Together these used 7.5 vCPU-hours."]}}